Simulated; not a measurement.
{"formula": "Y3CuGeSe7", "space_group": "P6_3", "property": "point defect", "of": {"defect": "Cu on Y's site"}, "method": {"name": "r²SCAN supercell at one k-point, searched from several starting structures in PBEsol, corrected for its size, and set against HSE06's band edges", "program": "VASP 6.6.1, with our DFT code for the band edges and the permittivity, and pydefect 0.10.1 for the correction", "known_error": "This sort of defect wasn't checked systematically, but donors' levels deeper than 0.1 eV were 0.4 eV from measured ones on average, and anion vacancies' 0.6 eV, and localised holes were up to 0.8 eV too deep; formation energies were 0.5 eV off for Schottky and Frenkel pairs, nearly all in halides, and a like calculation of neutral oxygen vacancies was 0.8 eV off."}, "notes": ["Charges from 0 to −4 were calculated, in a supercell of 48 atoms whose images lie 10.3 Å apart. There, at one mean-value k-point, away from Γ, VASP relaxed 22 defect structures with PBEsol, and then, with r²SCAN, the best at each charge that the defect held. A relaxation stops, often at its first step in the second functional, once it is predicted to gain under 4 meV more in the first or 8 meV in the second, and that gain is counted. One that runs out of steps may have up to 50 meV left. The size correction (after Kumagai and Oba) uses a static permittivity of 16.2 to 16.9 by axis.", "Each charge's spin was chosen at a k-point that splits degenerate levels, and in PBEsol unless another came close there, so a higher one may be the true one. Only the nearest neighbours are listed, so longer bonds may be left out.", "The remaining notes are on the crystal's structure and ground state.", "r²SCAN puts Cu's and Ag's filled d levels too high, so such a compound's gap is typically 0.6 to 1.1 eV too narrow, and can close."], "caution": "Some of these results are doubtful; see the notes after them.", "values": {"host_band_gap_eV": 2.06, "stable_charges": null, "transition_levels": [{"charges": "0/-1", "above_valence_band_eV": null, "below_conduction_band_eV": null}, {"charges": "-1/-2", "above_valence_band_eV": 1.1, "below_conduction_band_eV": 0.96, "kind": "hole localised at the defect"}], "formation_energy_with_fermi_level_at_valence_band_top_eV": {"0": null, "-1": 2.52, "-2": 3.63}, "formation_energy_with_fermi_level_in_mid_gap_eV": 1.49, "growth_for_these_energies": {"favours_the_defect": "most", "chemical_potentials_from_elements_at_0_K_eV": {"Cu": -0.2, "Y": -4.78}, "in_equilibrium_with": ["the phases into which the crystal would decompose, in its place", "elemental Ge", "solid GeSe₂ from the Materials Project", "solid Y₂Se₃ from the Materials Project", "solid Cu₅Ge₂Se₇ (structure by analogy)"]}, "unpaired_electrons": {"0": 0, "-1": 1, "-2": 0}, "capture_of_a_carrier": {"charge_before": -1, "captures": "electron", "zero_phonon_line_eV": 0.96, "relaxation_energy_eV": 0.23, "mean_phonon_energy_meV": null, "huang_rhys_factor": null, "classical_barrier_to_nonradiative_capture_eV": null, "emission_peak_if_radiative_eV": 0.73, "emission_width_at_300_K_eV": 0.26}}, "structure": {"cell": {"a": 10.267, "c": 6.18}, "sites": [["Y", "6c", 0.1406, 0.3573, 0], ["Cu", "2a", 0, 0, 0.4282], ["Ge", "2b", "1/3", "2/3", 0.5832], ["Se", "2b", "1/3", "2/3", 0.2038], ["Se", "6c", 0.0938, 0.5724, 0.7456], ["Se", "6c", 0.1064, 0.2615, 0.4491]], "relaxed_in": "r²SCAN", "starting_structure": "a calculated one from the Materials Project"}, "ground_state": {"method": "r²SCAN", "program": "our DFT code", "energy_above_hull_meV_per_atom": 9, "magnetic_order": "none"}, "notes_on_the_results": {"notes": ["Aligned by the mean electrostatic potential, HSE06's valence-band top lies 0.40 eV below r²SCAN's, and its conduction-band bottom 0.17 eV above r²SCAN's, whose gap is 1.49 eV with the supercell's settings. Unless it is said below, a deep level stays put while those edges move, so its depth changes by that edge's shift.", "The level (0/−1) isn't settled, since if the localised hole comes out too deep, it comes out too near the valence band. At the level (−1/−2) the hole is localised on a single Cu (one with 4 Se neighbours). Its energy is taken from the orbital that it empties, in the distorted cell with that orbital filled, since r²SCAN would spread it out, and moves with the valence-band top from r²SCAN to HSE06.", "At a charge of −2, it has 4 Se at 2.38 to 3.03 Å and 1 Cu at 2.41 Å, where Y had 7 Se at 2.85 to 3.22 Å and 1 Cu at 3.23 Å (of which 4 Se are now 3.53 to 4.59 Å away), and lies 1.6 Å off the site. At a charge of 0, it has 5 Se at 2.49 to 2.79 Å and 1 Cu at 2.95 Å, where Y had 7 Se at 2.85 to 3.22 Å and 1 Cu at 3.23 Å (of which 3 Se are now 3.91 to 4.10 Å away), and lies 1.1 Å off the site. At a charge of −1 the defect has the localised hole. 55% of its orbital is on one Cu, with 14% in all on two Se nearby. The Cu's 4 bonds to Se, of 2.38 to 3.03 Å, change by between −0.51 and +1.99 Å. The Cu moves 2.43 Å relative to those neighbours.", "These energies put the crystal 9 meV per atom above its competing phases of other formulas, which is within the functional's error, so it is taken as level with them, which narrows the chemical potentials' range or fixes them.", "At a charge of −1 the defect can capture an electron from the conduction-band bottom, which frees 0.96 eV. The atoms then rearrange, by 20.8 amu^½ Å in mass-weighted distance, and give 0.23 eV to phonons, so the emission peaks at 0.73 eV. Of that relaxation, 0.09 eV is the correction for the cell's size, mostly for the ions' polarisation beyond it. The motion and its forces are only those within the cell. An atom moves by 1.5 Å or more, so that distance is too long if a like site lies nearer. By the forces that set off that motion, the phonons' mean energy is 17 meV, and so the Huang–Rhys factor is 13. That makes the band 0.15 eV wide at half its height in the cold, and 0.26 eV at 300 K. The two states' parabolas cross 0.58 eV up, which is the classical barrier to capture without light. Any error in HSE06's gap passes into these energies. One pair of parabolas doesn't describe so long a move, so the phonons' energy, the Huang–Rhys factor and the barrier can't be trusted. This isn't the light of a transition within Cu's own d or f shells, which wasn't calculated. In our tests in GaN, this method's emission peaks were 0.15 to 0.9 eV too low.", "Where Cu has a partly filled d or f shell, its levels are less sure, since r²SCAN misplaces such a shell. No run was made at a positive charge, since the search stops where PBEsol shows no level of the defect's own for more holes, so such a state isn't ruled out.", "This method gives each carrier all of its band edge's move from r²SCAN to HSE06, or none of it, though a carrier may really take a part. Carriers that several atoms near the defect share are given none, which may leave the calculated state too low at a charge of 0. Carriers in a wide orbital are given all of it, which raises the calculated state by 0.3 eV at a charge of −4, and may be too much. So the energy at a charge of 0 or −4 turns on that, and isn't settled. That leaves the list of stable charges and the level (0/−1) unsettled.", "These numbers aren't settled, and are only for information. The charges that came out stable are 0, −1 and −2. Counted from the valence-band top, the runs put the level (0/−1) at 0.38 eV.", "With the Fermi level near enough to the conduction-band bottom its energy may be below zero, and if so it would form until it had pushed the Fermi level back.", "At one or more charges, the potentials at the distant atoms, on which the correction for the supercell's size is aligned, disagree among themselves. So that correction is unusually uncertain there, and the values that it's likeliest to spoil aren't given."]}, "run_times": {"this_property": ["Our DFT code, r²SCAN single point (24 atoms, 36 k-points): 33 s on 4 vCPUs (AMD EPYC).", "Our DFT code, HSE06 single point with band energies (24 atoms, 45 k-points, bands at 2 k-points): 3.8 min on 32 vCPUs (AMD EPYC).", "Our DFT code, r²SCAN single point with band energies (24 atoms, 45 k-points, bands at 4 k-points): 33 s on 4 vCPUs (AMD EPYC).", "Our DFT code, r²SCAN DFPT Γ-point phonons, permittivity and Born charges with their ground state (24 atoms, 45 k-points, further k-points of its own for the field's response): 3.3 min on 16 vCPUs (AMD EPYC).", "pydefect, finite-size charge corrections, 31 runs: 2 to 3 s each on 4 vCPUs (Intel Xeon), summing to 67 s.", "Its runs, timed or not, include those on the perfect crystal, and any on an element, but not those behind its hull of competing phases."]}}